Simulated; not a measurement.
{"formula": "La8Rh5Ir", "space_group": "I-4", "property": "orbital make-up of the electronic states", "method": {"name": "r²SCAN, with Löwdin's projections of the states", "program": "our DFT code", "known_error": "In our tests on 61 crystals, our DFT code and VASP agreed within 0.05 eV on a centre and 1 point on a share nine times in ten, but another choice of orbitals often changes a share by 10 to 60% of itself, and typically moves a centre by 0.1 eV, or by 0.3 for an early metal's d and 0.7 for a metal's p."}, "notes": ["Our DFT code projects the states on free atoms' orbitals, made orthogonal by Löwdin's method, and our own script averages over energy, so counts and shares are approximate.", "A shell's centre is the mean energy of the middle 80% of its filled states, over all its element's atoms, and its marks are the means around their 10% and 90% points. Its count includes its share of the bonds, so a formally empty shell has one too.", "Energies are from the Fermi level, and states are counted down to −12 eV, or −17 for La 5d. A shell may have gaps between its marks, so its centre is a mean and needn't be a level. Weight in a distant band can pull a mark far out, and the centre too.", "Densities of states are of both spins, and are converged to about 5%, except beside narrow peaks and in dips. Those at the Fermi level are averaged over about 0.1 eV, so beside a steep edge they take in its tail.", "The rest of the states lies in shells that aren't named, such as most elements' outer s, or in no orbital, as between the atoms. Most metals' empty p shells aren't projected on, so their neighbours' counts and shares take in part of that weight.", "The d shell of La is wide enough to take in part of the neighbours' states, so its weight in the filled states and at the Fermi level can be too high.", "The f shell of La is empty in the free atom, so its count is mixed in from other states, and its weight in the filled states and at the Fermi level depends much on the projection.", "These states are calculated without spin–orbit coupling, which would split Ir 5d."], "values": {"filled_shells": {"La 5d": {"electrons_per_atom": 2.1, "centre_eV": -2.15, "lower_mark_eV": -3.3, "upper_mark_eV": -0.3}, "La 4f": {"electrons_per_atom": 0.2, "centre_eV": -1.96, "lower_mark_eV": -2.9, "upper_mark_eV": -0.5}, "Rh 4d": {"electrons_per_atom": 8.4, "centre_eV": -2.28, "lower_mark_eV": -3.1, "upper_mark_eV": -1.7}, "Ir 5d": {"electrons_per_atom": 8.0, "centre_eV": -2.45, "lower_mark_eV": -3.2, "upper_mark_eV": -1.7}}, "states_at_the_fermi_level_per_eV_per_atom": 0.71, "mean_states_per_eV_per_atom_in_ranges_from_the_fermi_level": {"−1.5 to 0 eV": 0.53, "−0.3 to 0 eV": 0.52, "0 to 0.3 eV": 0.46, "0 to 1.5 eV": 0.91}, "shares_at_the_fermi_level_percent": {"La 5d": 61, "Rh 4d": 10, "La 4f": 6, "Ir 5d": 2, "the rest": 21}, "states_at_the_fermi_level_per_eV_per_atom_of_its_element": {"La 5d": 0.75, "La 4f": 0.074, "Rh 4d": 0.2, "Ir 5d": 0.21}}, "structure": {"cell": {"a": 8.995, "c": 8.991}, "sites": [["La", "8g", 0.0516, 0.3043, 0.9305], ["La", "8g", 0.0544, 0.197, 0.3225], ["Rh", "2a", 0, 0, 0], ["Rh", "8g", 0.1238, 0.2502, 0.6274], ["Ir", "2c", 0, 0.5, 0.25]], "relaxed_in": "r²SCAN", "starting_structure": "a calculated one from the Alexandria database"}, "ground_state": {"method": "r²SCAN", "program": "our DFT code", "energy_above_hull_meV_per_atom": 5, "magnetic_order": "none"}, "notes_on_the_results": {"notes": ["Within 1.5 eV of the Fermi level the density of states, per eV and atom and averaged over about 0.1 eV, is highest (1.54) at the upper end of that range. Within 1.5 eV of the Fermi level it is lowest (0.063) at −0.90 eV."]}, "run_times": {"this_property": ["Our DFT code, r²SCAN single point with density of states (14 atoms, 6×6×6 k-mesh, 11×11×11 k-mesh for the density of states): 2.2 min on 16 vCPUs (AMD EPYC)."]}}